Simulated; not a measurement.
{"formula": "Ba6SbS2Cl3", "space_group": "C2/m", "property": "optical response and colour of a metal", "method": {"name": "r²SCAN+rVV10", "program": "dft", "known_error": "In our tests on 21 metals, its reflectance near 633 nm missed the measured one by 4 percentage points in the median, but by 19 to 28 in copper, TiN and AuAl₂, and in an earlier test by 38 in VN."}, "notes": ["The spectrum is that of independent particles, without local fields or spin–orbit coupling. The free electrons' damping isn't calculated, but taken as 0.1 eV. The transitions between bands are smeared by 0.1 eV, and their lifetimes, which would smooth peaks and dips, are left out.", "A reflectance is a flat surface's at normal incidence, and the colour is that of its mirror reflection in daylight. They and ε are means over polarisations. The film is free-standing and has that mean ε, and the sunlight is AM1.5G. The sphere is far smaller than the wavelength, and a value for a range is a mean over photon energy.", "The lowest plasmon is taken as the first energy at which ε₁ rises through zero with an ε₂ under 2, or under 5 if that zero is sharp. The strongest peak of energy loss can lie far higher."], "structure": {"cell": {"a": 7.998, "b": 13.857, "c": 7.838, "beta": 109.93}, "sites": [["Ba", "4i", 0.2682, 0, 0.7589], ["Ba", "8j", 0.245, 0.3256, 0.7595], ["Sb", "2a", 0, 0, 0], ["S", "4g", 0, 0.3332, 0], ["Cl", "2d", 0, 0.5, 0.5], ["Cl", "4h", 0, 0.1612, 0.5]], "relaxed_in": "r²SCAN+rVV10", "starting_structure": "a calculated one from the Alexandria database"}, "values": {"unscreened_plasma_energy_of_free_electrons_eV": 3.03, "least_unscreened_plasma_energy_over_polarisations_eV": 2.93, "polarisation_of_plasmon_and_onset": "none, as they are those of the mean ε", "lowest_plasmon_eV": 1.46, "interband_onset_eV": null, "width_of_clear_window_above_plasmon_eV": 0.62, "reflectance_percent": {"450 nm": 14, "550 nm": 14, "633 nm": 8, "650 nm": 7}, "permittivity_at_633_nm": {"ε1": 3.2, "ε2": 0.5}, "interband_ε2": {"0.5 eV": 2.7, "0.75 eV": 1.3, "1 eV": 0.69, "1.25 eV": 0.35, "1.5 eV": 0.31, "2 eV": 0.53, "3 eV": 2.1, "5 eV": 3.6}, "colour_CIELAB": {"L*": 42, "a*": -7, "b*": -3, "C*": 7}, "sunlight_absorbed_by_an_opaque_piece_percent": 67, "daylight_through_a_10_nm_film_percent": 82, "width_of_hyperbolic_range_eV": 0.0, "absorption_of_a_small_sphere_in_water_um2_per_um3": {"400 to 700 nm": 8.4, "700 to 1350 nm": 26}, "mean_interband_ε2_from_800_to_2500_nm": 0.87}, "ground_state": {"method": "r²SCAN+rVV10", "program": "dft", "energy_above_hull_meV_per_atom": 38, "magnetic_order": "none"}, "notes_on_the_results": {"notes": ["The free electrons' plasma energy is 3.03 eV (3.2 at 51° from a, 3.0 at 31° from c and 2.9 along b). With the transitions between bands, the lowest plasmon lies at 1.46 eV, where the mean ε₁ rises through zero and ε₂, with the free electrons' part, is 0.60.", "Up to 8 eV, the mean ε₂ of the transitions between bands has local peaks of 2.3 at 2.8 eV, 2.8 at 3.5 eV and 4.5 at 7.0 eV. It is already over 1 at 0.3 eV, the lowest energy that is looked at, so no onset is given. But it falls under 1 higher up. Counting only energies below 5 eV, it stays there longest from 0.86 eV, and that stretch ends at 2.08 eV. It stays under 1 from the plasmon up to 2.08 eV, which is a clear window of 0.62 eV.", "At 633 nm, depending on the polarisation, the reflectance runs from 7 to 9%, a contrast of 2 points.", "Between 0.5 and 5 eV, a small sphere of it in water absorbs with its most prominent peak at 1.15 eV, where its cross-section for each volume is 115 μm² per μm³ and ε is −3.5 + 0.90i for the polarisation that absorbs most. The sphere's plasmon needs ε₁ near −3.5 and a small ε₂.", "From 7.54 eV to 7.73 eV, ε₁ is negative for one polarisation and positive for another. But to count as hyperbolic it has to be larger in size than ε₂ in both, and no such range is 0.05 eV wide. Within that stretch it comes nearest at 7.64 eV, where ε is −0.15 + 3.7i along a and 0.66 + 3.2i perpendicular to the ab plane."]}, "run_times": {"this_property": ["r²SCAN+rVV10 single point with independent-particle optics (12 atoms, 180 k-points, 195 bands, k·p interpolation between the k-points): 98 s on 16 vCPUs (Intel Xeon)."]}}